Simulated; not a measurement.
{"formula": "TbMn6Ge6", "space_group": "P6/mmm", "property": "magnetic moments under pressure", "method": {"name": "r²SCAN, from cells of slightly less and more volume with the shape and atoms relaxed, at 0 K", "program": "our DFT code", "known_error": "In our tests of r²SCAN on three strongly magnetic metals, the net moment's fall with pressure was within 12% of the measured one in two of them, but three times too small in YFe₂, and in 29 crystals whose d ln m/d ln V was 1 or more, another meta-GGA found no magnetic order in half, and typically differed by a factor of two in the rest; none of those tests used our PAW files with 4f in the core."}, "notes": ["r²SCAN can give V, Cr or Mn moments that are too large, or that the real metal lacks, and may then make it far too soft. In one test, on ten metals in which a third or more of the atoms were of those elements and had at least 1 μB, three bulk moduli were 24 to 43% below the measured ones, and the rest within 18%.", "The remaining notes are on the crystal's structure and ground state.", "Tb is calculated as trivalent, with its 4f electrons held in the core, so their moment and levels are left out. Its PAW file is pslibrary's, regenerated with an added f projector that was set by agreement with VASP.", "r²SCAN can give a metal moments that are too large, or that the real one lacks, and can choose the wrong order."], "values": {"log_moment_slope_with_log_volume": 1.03, "hydrostatic_bulk_modulus_GPa": 131}, "structure": {"cell": {"a": 5.185, "c": 8.147}, "sites": [["Tb", "1a", 0, 0, 0], ["Mn", "6i", 0.5, 0, 0.2517], ["Ge", "2c", "1/3", "2/3", 0], ["Ge", "2d", "1/3", "2/3", 0.5], ["Ge", "2e", 0, 0, 0.3448]], "relaxed_in": "r²SCAN", "starting_structure": "a calculated one from the Materials Project"}, "ground_state": {"method": "r²SCAN", "program": "our DFT code", "energy_above_hull_meV_per_atom": 38, "magnetic_order_without_4f_moments": "antiferromagnetic"}, "notes_on_the_results": {"notes": ["With 2% less and more volume (steps of 0.02 in ln V), and the shape and atoms relaxed, in the same magnetic order, the pressure changes by +2.78 and −2.47 GPa, which is a bulk modulus of 131 GPa. Each 1% of volume changes a by 0.36% and c by 0.28%.", "The integral of the spin density's size, which is 1.30 μB per atom, changes by −1.99% when squeezed and by +2.15% when stretched, so d ln m/d ln V is 1.03."]}, "run_times": {"this_property": ["Our DFT code, r²SCAN relaxation in a fixed cell, 5 runs (26 atoms, 300 k-points, spin-polarised): from 61 s (2 steps) to 93 s (3 steps) on 16 vCPUs (AMD EPYC), summing to 6.4 min."]}}